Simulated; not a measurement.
{"formula": "TiV2Ir5", "space_group": "Pbam", "property": "orbital make-up of the electronic states", "method": {"name": "r²SCAN, with Löwdin's projections of the states", "program": "our DFT code", "known_error": "In our tests on 61 crystals, our DFT code and VASP agreed within 0.05 eV on a centre and 1 point on a share nine times in ten, but another choice of orbitals often changes a share by 10 to 60% of itself, and typically moves a centre by 0.1 eV, or by 0.3 for an early metal's d and 0.7 for a metal's p."}, "notes": ["Our DFT code projects the states on free atoms' orbitals, made orthogonal by Löwdin's method, and our own script averages over energy, so counts and shares are approximate.", "A shell's centre is the mean energy of the middle 80% of its filled states, over all its element's atoms, and its marks are the means around their 10% and 90% points. Its count includes its share of the bonds, so a formally empty shell has one too.", "Energies are from the Fermi level, and states are counted down to −12 eV, or −17 for Ti 3d and V 3d. A shell may have gaps between its marks, so its centre is a mean and needn't be a level. Weight in a distant band can pull a mark far out, and the centre too.", "Densities of states are of both spins, and are converged to about 5%, except beside narrow peaks and in dips. Those at the Fermi level are averaged over about 0.1 eV, so beside a steep edge they take in its tail.", "The rest of the states lies in shells that aren't named, such as most elements' outer s, or in no orbital, as between the atoms. Most metals' empty p shells aren't projected on, so their neighbours' counts and shares take in part of that weight.", "These states are calculated without spin–orbit coupling, which would split Ir 5d."], "caution": "The crystal's structure or ground state is in some doubt; see the notes after the results.", "values": {"filled_shells": {"Ti 3d": {"electrons_per_atom": 2.8, "centre_eV": -2.53, "lower_mark_eV": -5.5, "upper_mark_eV": -0.3}, "V 3d": {"electrons_per_atom": 3.8, "centre_eV": -2.51, "lower_mark_eV": -5.7, "upper_mark_eV": -0.4}, "Ir 5d": {"electrons_per_atom": 7.9, "centre_eV": -3.69, "lower_mark_eV": -6.1, "upper_mark_eV": -1.3}}, "states_at_the_fermi_level_per_eV_per_atom": 0.68, "mean_states_per_eV_per_atom_in_ranges_from_the_fermi_level": {"−1.5 to 0 eV": 0.81, "−0.3 to 0 eV": 0.71, "0 to 0.3 eV": 0.7, "0 to 1.5 eV": 1.08}, "shares_at_the_fermi_level_percent": {"V 3d": 40, "Ir 5d": 36, "Ti 3d": 16, "the rest": 8}, "states_at_the_fermi_level_per_eV_per_atom_of_its_element": {"Ti 3d": 0.86, "V 3d": 1.1, "Ir 5d": 0.39}}, "structure": {"cell": {"a": 5.423, "b": 10.805, "c": 3.86}, "sites": [["Ti", "2a", 0, 0, 0], ["V", "4h", 0.2107, 0.3641, 0.5], ["Ir", "2c", 0, 0.5, 0], ["Ir", "4g", 0.0216, 0.7505, 0], ["Ir", "4h", 0.2348, 0.1232, 0.5]], "relaxed_in": "r²SCAN", "starting_structure": "a calculated one from the Alexandria database"}, "ground_state": {"method": "r²SCAN", "program": "our DFT code", "energy_above_hull_meV_per_atom": 85, "magnetic_order": "ferromagnetic"}, "notes_on_the_results": {"notes": ["Within 1.5 eV of the Fermi level the density of states, per eV and atom and averaged over about 0.1 eV, is highest (1.26) at +1.05 eV. Within 1.5 eV of the Fermi level it is lowest (0.64) at −0.45 eV.", "The remaining notes are on the crystal's structure and ground state.", "DFT often gives a metal weak moments that the real one lacks, so this one's may not be real."]}, "run_times": {"this_property": ["Our DFT code, r²SCAN single point with density of states (16 atoms, 252 k-points, 1,224-point k-mesh for the density of states, spin-polarised): 5.4 min on 16 vCPUs (Intel Xeon)."]}}